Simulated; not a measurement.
{"material": "amorphous Hf₆₅Ta₃₅ oxide", "nominal_atomic_percent": {"Hf": 20.47, "O": 68.5, "Ta": 11.02}, "how_its_cells_were_made": "The learned potential PET-MAD-S 1.6 cooled 6 melts of about 100 atoms (starting temperature 4400 to 4500 K) at 96 to 99 K/ps, with its pressure corrected to DFT's, to 45% of their starting temperature, and then to 300 K in a few ps. VASP, in r²SCAN+rVV10 without spin, then relaxed each glass's atoms and volume at 0 K. Springs kept the hot anions from pairing. So fast a quench leaves more disorder than a real glass has, and the composition may really crystallise or unmix.", "cell": "Number 1 of 6. One cell's values scatter about the glass's.", "atoms_in_the_cell": {"Hf": 20, "O": 70, "Ta": 12}, "structure": {"method": "A learned potential's quench, last relaxed in r²SCAN+rVV10 by our DFT code.", "cubic_cell_side_angstrom": 10.783, "positions_angstrom": {"Hf": [[4.38, 9.43, 0.88], [8.96, 8.41, 2.01], [8.66, 8.96, 5.75], [4.87, 10.04, 6.44], [0.61, 6.28, 3.27], [8.34, 5.85, 4.46], [0.57, 7.38, 6.41], [10.28, 5.6, 0.31], [7.11, 0.35, 9.49], [7.95, 0.53, 3.6], [4.25, 5.66, 1.75], [6.03, 2.29, 6.78], [3.31, 6.85, 4.81], [0.61, 9.69, 3.99], [0.55, 3.97, 5.76], [9.85, 0.54, 0.67], [6.03, 6.23, 6.98], [7.55, 3.65, 0.29], [3.63, 8.04, 8.55], [9.0, 5.59, 8.07]], "O": [[1.61, 8.02, 4.57], [0.98, 7.07, 0.36], [9.18, 9.56, 3.81], [2.11, 1.6, 9.3], [0.9, 10.61, 10.53], [4.37, 5.89, 6.08], [0.47, 8.99, 8.5], [5.3, 3.9, 2.02], [4.35, 1.17, 5.87], [5.18, 8.83, 9.82], [10.78, 5.44, 7.14], [5.8, 0.44, 7.84], [8.72, 4.49, 9.73], [8.49, 9.93, 7.48], [8.27, 10.42, 1.7], [9.33, 7.61, 7.29], [2.7, 6.05, 2.94], [4.84, 7.3, 0.83], [5.26, 8.27, 7.31], [5.2, 3.63, 5.46], [3.83, 0.3, 1.91], [0.33, 2.26, 0.87], [3.2, 9.98, 7.7], [9.96, 2.84, 6.73], [2.72, 8.81, 1.89], [6.98, 1.95, 5.0], [0.36, 10.49, 2.09], [7.07, 7.38, 5.58], [9.09, 4.0, 1.47], [5.92, 4.09, 7.91], [1.5, 5.69, 5.15], [3.39, 4.88, 0.09], [7.56, 9.13, 9.68], [9.37, 1.74, 2.9], [6.41, 1.64, 2.56], [9.93, 7.05, 4.81], [7.64, 7.48, 3.31], [7.23, 6.64, 8.62], [7.63, 7.45, 0.76], [6.72, 9.88, 4.99], [4.31, 8.72, 4.9], [5.8, 9.27, 2.37], [10.08, 4.55, 4.12], [9.62, 6.38, 2.1], [3.27, 3.66, 8.75], [5.58, 2.88, 10.42], [2.2, 2.94, 6.2], [8.04, 1.75, 0.01], [1.16, 2.77, 3.9], [2.69, 9.09, 10.1], [4.04, 2.39, 3.44], [7.76, 1.85, 7.95], [0.47, 0.61, 7.52], [6.2, 5.32, 10.72], [9.65, 6.9, 9.59], [0.26, 8.2, 2.54], [3.07, 2.54, 0.92], [9.04, 0.54, 5.49], [0.78, 4.74, 1.85], [2.44, 7.41, 7.09], [9.89, 9.02, 0.23], [5.04, 6.63, 3.54], [7.88, 5.2, 6.38], [0.66, 4.38, 9.94], [4.71, 6.31, 8.86], [9.34, 0.18, 9.39], [10.68, 9.28, 5.87], [7.25, 4.48, 3.58], [5.52, 0.39, 0.1], [2.0, 0.23, 4.62]], "Ta": [[5.97, 8.28, 3.89], [4.76, 1.77, 1.35], [5.93, 3.19, 3.82], [4.83, 4.42, 9.47], [9.4, 8.8, 9.01], [9.42, 1.11, 7.23], [1.66, 10.64, 8.76], [2.1, 3.27, 10.25], [1.2, 8.89, 0.81], [2.81, 1.87, 4.79], [10.62, 3.15, 2.48], [6.4, 7.36, 10.23]]}}, "density": {"method": "The volume that VASP's r²SCAN+rVV10 gave after the learned potential's quench.", "known_error": "It was 4% from the measured density (root mean square) in 45 oxide glasses and dense films.", "g_per_cm3": 9.09}, "thermal_conductivity": {"method": "Calculated by the harmonic theory of Allen and Feldman, in r²SCAN+rVV10 without spin, by our plane-wave PAW DFT code. That relaxed the cell's atoms again at its volume, to 0.003 eV/Å, and found its force constants by perturbation theory, at 500 eV and Γ. They were interpolated to 4×4×4 wavevectors, with the long-ranged forces of the Born charges. A mode's diffusivity sums its couplings to the others by the heat flux, and we gave that sum's delta function a Gaussian's standard deviation of 1.1 meV, which is four spacings of the lower half of the modes. The modes have Bose–Einstein statistics, and the structure is frozen at every temperature. Anharmonicity, the long free paths of sound waves, any electrons' heat and a film's interfaces are left out.", "known_error": "It usually reads low, and it failed its check on films. For about 55 bulk oxide glasses at room temperature, it gave a median 0.8 of the measured value, and 0.65 to 1.1 for eight in ten. About a quarter of those were measured as diffusivities, which we multiplied by our own heat capacities. For 19 oxide and nitride films the median was 0.8 too, but that range was 0.5 to 1.6, and it predicted the changes between one laboratory's films no better than assuming none. In–Zn and In–Ga–Zn oxides read 0.45 to 0.75, and no oxide of Hf or Zr could be checked. Other temperatures are nearly unchecked, and the cold values can be much lower still, as Si₃N₄'s was at 100 K.", "cautions": ["Some of these results are doubtful; see the notes after them."], "at_300_k_w_per_m_k": 0.848, "along_x_y_and_z_at_300_k_w_per_m_k": [0.847, 0.869, 0.829], "by_temperature_w_per_m_k": {"100 K": 0.415, "150 K": 0.569, "200 K": 0.69, "250 K": 0.781, "300 K": 0.848, "400 K": 0.935, "500 K": 0.984, "600 K": 1.01}, "notes_on_the_results": {"cautions": ["In this cell, some interpolated modes away from Γ are imaginary, and are left out.", "In this cell, halving or doubling the Gaussian changes the value at 100 K by 12%."]}}, "dielectric_response": {"method": "Perturbation theory in r²SCAN+rVV10 by our DFT code, on a shifted 2×2×2 mesh, with the ions' part from the harmonic modes at Γ. One soft mode can dominate that part in a cell.", "known_error": "These weren't themselves checked against measurements. In 356 oxide cells both constants were a median 2% above those of a method in VASP, whose static constant erred by about 25% against measured oxides. That one was 1.6 to 1.8 times too high for five of nine films with much La or Zr, and only 0.4 to 0.6 of the four highest measured constants, those of Nb₂O₅, SrTa₂O₆, LaLuO₃ and a bismuth borate.", "electronic_dielectric_constant": 4.54, "static_dielectric_constant": 20.7, "mean_born_charges_e": {"Hf": 5.18, "O": -2.51, "Ta": 5.99}}, "run_times": ["r²SCAN+rVV10 relaxation, perturbation theory with a field and Allen–Feldman sums in our DFT code (102 atoms): 773 s on 16 vCPUs (AMD EPYC)."]}